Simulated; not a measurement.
{"formula": "Pt8As", "space_group": "I4/mmm", "property": "plasma frequency and Fermi velocity", "method": {"name": "r²SCAN", "program": "The DFT code and BoltzTraP2 26.3.1", "known_error": "In our tests on 28 metals, its plasma frequencies missed the measured ones by 13% in the median and were mostly too high, most of all in the magnets Fe and FeSn, at 1.7 and 2.6 times the measured."}, "notes": ["BoltzTraP2 interpolated the bands from 997 irreducible k-points. The sums over the Fermi surface are at 300 K, without spin–orbit coupling. The plasma frequency is Drude's, unscreened. All electrons are taken to have one mean free path λ, which isn't calculated. Correlations that make electrons heavier are left out."], "structure": {"cell": {"a": 8.39, "c": 3.936}, "sites": [["Pt", "8h", 0.3345, 0.3345, 0], ["Pt", "8i", 0.3317, 0, 0], ["As", "2a", 0, 0, 0]], "relaxed_in": "r²SCAN", "starting_structure": "a calculated one from the Alexandria database"}, "values": {"plasma_frequency_eV": 4.91, "rms_fermi_velocity_1e5_m_per_s": 3.65, "resistivity_times_mean_free_path_1e-16_ohm_m2": 8.26, "lowest_plasma_frequency_eV": 4.74, "highest_plasma_frequency_eV": 5.24, "resistivity_times_mean_free_path_along_best_axis_1e-16_ohm_m2": 7.44, "resistivity_times_mean_free_path_along_worst_axis_1e-16_ohm_m2": 8.75}, "ground_state": {"method": "r²SCAN", "program": "dft", "energy_above_hull_meV_per_atom": 99, "magnetic_order": "none"}, "notes_on_the_results": {"notes": ["The plasma frequency is 4.74 eV in the ab plane and 5.24 along c, with a root mean square of 4.91. On their own k-mesh, these sums have 1.07 states per eV and atom at the Fermi level.", "The resistivity times λ is 8.75 × 10⁻¹⁶ Ω m² in the ab plane and 7.44 along c, with a harmonic mean of 8.26."]}, "run_times": {"this_property": ["r²SCAN single point with band energies (9 atoms, 320 k-points, bands at 78 k-points): 14 s on 4 vCPUs (Intel Xeon).", "r²SCAN single point with band energies, 6 runs (9 atoms, 320 k-points): from 13 s (bands at 159 k-points) to 37 s (bands at 320 k-points) on 16 vCPUs (Intel Xeon), summing to 2.4 min.", "BoltzTraP2, band interpolation and Boltzmann transport, 4 runs (9 atoms): from 5 s (9 bands, 159 irreducible k-points) to 14 s (9 bands, 997 irreducible k-points) on 4 vCPUs (AMD EPYC), summing to 33 s.", "Together these used 41 vCPU-minutes."]}}